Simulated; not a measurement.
{"formula": "Te", "space_group": "R-3", "property": "point defect", "of": {"defect": "O on Te's site"}, "method": {"name": "HSE06 supercell at one k-point, with the atoms held where r²SCAN+rVV10 left them after a search in PBEsol, and corrected for its size", "program": "VASP 6.6.1, with our DFT code for the band gap and the permittivities, and pydefect 0.10.1 for the correction"}, "notes": ["Charges from +2 to −2 were calculated, in a supercell of 48 atoms whose images lie 12.2 Å apart. There, at one mean-value k-point, away from Γ, VASP relaxed 16 defect structures with PBEsol, and then, with r²SCAN+rVV10, the best at each charge that the defect held. A relaxation stops, often at its first step in the second functional, once it is predicted to gain under 4 meV more in the first or 8 meV in the second, and that gain is counted. One that runs out of steps may have up to 50 meV left. The size correction (after Kumagai and Oba) uses a static permittivity of 20 to 68 by axis.", "Only the nearest neighbours are listed, so longer bonds may be left out.", "The remaining notes are on the crystal's structure and ground state.", "Without spin–orbit coupling, a narrow gap in r²SCAN+rVV10 of a compound of Sb, Te, Hg or Tl can be too wide as well as too narrow."], "caution": "Some of these results are doubtful; see the notes after them.", "values": {"host_band_gap_eV": 0.89, "stable_charges": null, "transition_levels": [{"charges": "0/-2", "above_valence_band_eV": null, "below_conduction_band_eV": null}]}, "structure": {"cell": {"a": 12.228, "c": 4.813}, "sites": [["Te", "18f", 0.0377, 0.2191, 0.1476]], "relaxed_in": "r²SCAN+rVV10", "starting_structure": "a calculated one from the Alexandria database"}, "ground_state": {"method": "r²SCAN+rVV10", "program": "our DFT code", "energy_above_hull_meV_per_atom": 27, "magnetic_order": "none"}, "notes_on_the_results": {"notes": ["VASP then ran HSE06 on two of the defect's structures and on the perfect cell, with the atoms held. Those are the states that were stable in r²SCAN or might become so, and the hybrid hasn't tested any other charge. The valence-band top is the perfect cell's highest level, moved by r²SCAN's step from its k-point to the true top, and the gap of 0.9 eV is HSE06's by our DFT code. These values leave out spin–orbit coupling, which narrows the ground state's gap by 0.02 eV.", "As the Fermi level rises through the gap, the defect's charge seems to go from 0 to −2. (0/−2) isn't settled: at a charge of −1, its hole might trap itself in so polar a crystal, and no distortion that would trap it was calculated. Whatever that state's energy, the charges 0 and −2 cross 0.66 eV above the valence-band top and 0.23 eV below the conduction-band bottom. The charge of 0 may not be stable at all, since the state at a charge of −1 may lie lower. No positive state was found to be stable in the gap.", "Counting from the valence-band top, the study from r²SCAN+rVV10's energies, in the same gap, has (0/−2) unsettled at 0.56 eV.", "At a charge of 0, it has 2 Te at 1.98 to 2.06 Å, where Te had 5 Te at 2.86 to 3.48 Å (of which 3 Te are now 3.73 to 4.11 Å away), and lies 0.9 Å off the site. At a charge of −2, it has 3 Te at 1.94 to 3.38 Å, where Te had 5 Te at 2.86 to 3.48 Å (of which 2 Te are now 3.18 to 4.06 Å away), and lies 1.1 Å off the site.", "The remaining notes are on the crystal's structure and ground state.", "The crystal lies 27 meV per atom above another structure of this formula, a measured one (COD 9008580) in space group P3_221, whose strongest bonds, judged by their lengths, form chains."], "on_the_method": {"known_error": "This sort of defect wasn't checked systematically, but donors' levels deeper than 0.1 eV were 0.3 eV from measured ones on average, and anion vacancies' 0.5 eV."}}, "run_times": {"this_property": ["Our DFT code, r²SCAN single point, 2 runs (6 atoms): 6 s (54 k-points) and 9 s (200 k-points) on 4 vCPUs (AMD EPYC).", "Our DFT code, r²SCAN single point with band energies, 6 runs (6 atoms, 112 k-points): from 7 s (bands at 23 k-points) to 18 s (bands at 135 k-points) on 4 vCPUs (AMD EPYC), summing to 63 s.", "Our DFT code, HSE06 single point with band energies (6 atoms, 112 k-points, bands at 12 k-points): 2.9 min on 16 vCPUs (AMD EPYC).", "Our DFT code, r²SCAN single point with band energies (6 atoms, 112 k-points, bands at 4 k-points): 7 s on 4 vCPUs (AMD EPYC).", "Our DFT code, r²SCAN DFPT Γ-point phonons, permittivity and Born charges with their ground state (6 atoms, 200 k-points, 2,048-point k-mesh for the density and further k-points of its own for the field's response): 2.1 min on 16 vCPUs (AMD EPYC).", "pydefect, finite-size charge corrections, 16 runs: 2 to 3 s each on 4 vCPUs (Intel Xeon), summing to 34 s.", "Its runs, timed or not, include those on the perfect crystal, and the semilocal search for the defect's structures."]}}